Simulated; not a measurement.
{"property": "capture of carriers at a defect's level", "host": "4H-SiC", "formula": "SiC", "space_group": "P6_3mc", "defect": "Sc on a site of Si next to a vacancy of Si", "symbol": "Sc_Si–v_Si", "level": "(0/-1)", "lies_on": "the quasi-cubic site of Si and the quasi-cubic site of Si", "series": ["Capture at the levels of Sc_Si–v_Si in 4H-SiC", "Capture at the (0/-1) level of Sc_Si in 4H-SiC, alone and with a neighbouring defect", "Capture at the (0/-1) level of v_Si in 4H-SiC, alone and with a neighbouring defect"], "method": "Every value is calculated by DFT, and not measured, in our plane-wave PAW DFT code. Each is under its method's name: the screened hybrid HSE06; DD-r²SCAN, which is r²SCAN with a share of 1/ε∞ = 0.151 of unscreened exact exchange; the middle-range hybrid HISS; or plain r²SCAN, whose gap is too narrow. The cell has 160 sites, on r²SCAN's lattice, with a shifted 2×2×2 k-mesh and smooth cutoffs centred on 390 eV (HSE06, DD-r²SCAN, HISS and r²SCAN). Each charge's start came from a search of many sites, shapes and spins in r²SCAN and HSE06, on an earlier build. HSE06 relaxed those starts. To find two states that a downhill path joins, one charge's structure is then given the other charge and relaxed. Each method relaxed both states at those spins, and followed each along the line through the minima, with closed shells kept unpolarised. Lower electronic states were searched for at both minima's structures, and not at the other points. The points take a looser SCF tolerance than the default, which moved a test's energy by under 0.2 meV. Where the carrier leaves its orbital on the defect, the difference of the two curves is extended as a straight line. Levels have Kumagai and Oba's correction (Phys. Rev. B 89, 195205), and count from that method's own band edges. The ions beyond the cell are added, as a second vibration that a point charge displaces, to the relaxation energies, Huang–Rhys factors, light, barriers and cross-sections. Cross-sections follow Alkauskas, Yan and Van de Walle (Phys. Rev. B 90, 075202), on each method's anharmonic curves. All take HSE06's electron–phonon coupling with the bands within 26 meV of the edge, uncorrected for the cell's charge, and a point charge's Sommerfeld factor at HSE06's harmonic mean mass. That analysis is by our own code. There is no spin–orbit coupling, dispersion term, vibrational entropy or narrowing of the gap by vibrations.", "lab_check": {"result": "This kind missed most of the marks that were set before it was compared with measurements. Only its levels passed. The figures are HSE06's, mostly for Si, Ge and GaN, and no gate oxide or silicon nitride was checked.", "levels": "Passed in HSE06 and DD-r²SCAN, and missed in the other two. 55 of 57 were found, and missed by 0.13 eV on average (10% of the gap), and by up to 0.67. DD-r²SCAN's missed by 0.13, HISS's by 0.18 and r²SCAN's by 0.28. Differences within a host missed by 0.14 eV, which is 90% of their mean size, though those over 0.2 eV had the right sign in 93% of pairs. The only three in oxides (Ga₂O₃ and ZnO) were all about 0.4 eV too shallow (34 to 71% of their depth). HSE06's gaps of GaN and AlN are 8% too narrow, and the other hybrids' 5 to 16% too wide. Oxides' gaps may be further off.", "relaxation_energies": "Missed. 20 were too large by 0.17 eV on average (53% of the measured mean), as an offset and not a factor, and the other hybrids' were larger still. In GaN about 0.07 eV of that comes from how the measured ones are defined. Changes within a host were good to 28%, and those over 0.1 eV had the right sign in 96% of pairs. Ten phonon energies were 37% too low, largely as they leave out the ions beyond the cell.", "light": "Missed. All 16 energies were too low, by 0.45 eV on average (17%; DD-r²SCAN's missed by 12% and HISS's by 11%) and by up to 1.3 in ZnO, though changes over 0.2 eV within a host all had the right sign. Ten widths in GaN were within 11% on average, but their order was unreliable.", "cross_sections": "Missed badly. 30 of 44 got a value. The 16 that release under three times their relaxation energy were off by a median factor of 10, and by up to 10⁵. The other 14 were off by a median factor of about 6,000, and by up to 10¹⁰ or more, nearly all too low, as were all 7 at attractive centres.", "barriers": "Missed. The cross-sections' own had a value for only 11, which missed by 0.02 eV on average, or as much as their size. Of the 16 classical barriers on the curves, 8 were under 0.1 eV, and the rest were 0.12 to 2.3 eV. So a high barrier or a small cross-section here doesn't show that the real capture is slow."}, "known_error": "A random sample, of 69 levels of 25 defects, was repeated in HSE06 in a cell about twice as large, at one k-point. In gaps over 2 eV the levels moved by 0.3% of the gap on average, the relaxation energies by 1.5% of their mean and the barriers by 5% of theirs. In narrower gaps those were 1.3%, 7% and 27%, the last mostly in a few cases. Cross-sections typically moved under twofold, but at worst by over 10⁵ (in Ge). By the later, fuller set of those repeats, about one in nine distances between the minima, and one in seven Huang–Rhys factors, moved by 10% or more. Searching 26 crossings in all coordinates changed their barriers by about 20% of their mean, and lowered 5 by over 0.1 eV. In a small cell, VASP's HSE06 repeated 172 sums of the two relaxation energies to 0.3% of their mean in the wider gaps, and to 0.5% in the narrower. In one more it ended in another electronic state, and was 55% higher. A barrier that rests on an extended curve is rough. Searching 61 defects again, with three times the random moves, found a lower state at 7 of their 183 stable charges (4%).", "definitions": "Q is the mass-weighted distance along the straight line from the higher charge's minimum (x = 0) to the lower's (x = 1). A charge's relaxation energy is its energy at the other's structure above its own minimum. Its phonon energy is from the cell's curvature along Q about that minimum, and its Huang–Rhys factor counts the phonons in its relaxation. A barrier on the curves is the least classical energy at which the two states meet, with the carrier at its band's edge. Tunnelling or a crossing off the line can make a real activation energy far lower, and a repulsive centre's field adds to it. Marcus's is (released − λ)²/4λ, for the mean relaxation energy λ, where the two are within twofold. A capture is inverted if it releases more than the final charge's relaxation energy. Light's energies are vertical ones, between the level and that band's edge. They're given where they lie in the gap and both charges keep the carrier on the defect, and don't show that it glows. A width is at half height, for a Gaussian. It takes one vibration along the line for all those in the cell, and so is narrower than they would give wherever soft and stiff ones both take part. A cross-section is for direct capture by many phonons alone, into one final structure, and is the coefficient over √(3kT/m), with the density-of-states mass. It leaves out capture through excited or hydrogen-like states, other vibrations, Auger capture and light, so a real one can be far larger. The carrier is taken to be in its band, though many oxides trap holes by themselves. A host's atom between the sites, with an empty site beside it, has sometimes just swung aside by about 1 Å, with its bonds whole. A small v is a vacancy.", "notes_with_values_in_HSE06_unless_they_name_another_method": ["Some of these results are doubtful; see the notes after them."], "band_gap_eV": {"HSE06": 3.14, "DD-r²SCAN": 3.5, "HISS": 3.68, "r²SCAN": 2.61}, "level_above_valence_band_eV": {"HSE06": 1.17, "DD-r²SCAN": 1.32, "HISS": 1.48, "r²SCAN": 0.81}, "distance_between_the_minima_u½Å": {"HSE06": 0.93, "DD-r²SCAN": 1.03, "HISS": 1.03, "r²SCAN": 0.97}, "longest_move_of_an_atom_Å": {"HSE06": 0.15, "DD-r²SCAN": 0.19, "HISS": 0.18, "r²SCAN": 0.18}, "part_of_each_relaxation_energy_from_ions_beyond_the_cell_eV": 0.09, "states": [{"charge": 0, "net_spin_μB": 1, "structure_in_HSE06": "One C lies between the sites, with 1 C at 1.62 Å, 2 Si at 2.03 to 2.06 Å and 1 Sc at 2.50 Å. One Sc lies 0.37 Å from a 4-fold site of Si, with 5 C at 2.11 to 2.86 Å. A 4-fold site of C is empty, 1.04 Å from the C and 1.53 Å from the Sc. A 4-fold site of Si is empty, 1.33 Å from the C and 2.79 Å from the Sc. The two empty sites are 1.88 Å apart. Those two atoms are 2.50 Å apart.", "relaxation_energy_eV": {"HSE06": 0.44, "DD-r²SCAN": 0.51, "HISS": 0.57, "r²SCAN": 0.41}, "phonon_energy_meV": {"HSE06": 60, "DD-r²SCAN": 62, "HISS": 64, "r²SCAN": 59}, "Huang_Rhys_factor": {"HSE06": 6.5, "DD-r²SCAN": 7.5, "HISS": 8.2, "r²SCAN": 6.1}}, {"charge": -1, "net_spin_μB": 2, "structure_in_HSE06": "One Sc lies 0.38 Å from a 4-fold site of Si, with 5 C at 2.12 to 2.89 Å. A 4-fold site of Si is empty, 2.74 Å from the Sc. Of the host's other atoms, these have drawn together: C–C from 3.08 to 1.80 Å.", "relaxation_energy_eV": {"HSE06": 0.37, "DD-r²SCAN": 0.42, "HISS": 0.49, "r²SCAN": 0.35}, "phonon_energy_meV": {"HSE06": 54, "DD-r²SCAN": 53, "HISS": 58, "r²SCAN": 49}, "Huang_Rhys_factor": {"HSE06": 5.9, "DD-r²SCAN": 7.0, "HISS": 7.6, "r²SCAN": 6.0}}], "electron_capture": {"reaction": "Sc_Si–v_Si(0) + e⁻ → Sc_Si–v_Si(-1)", "centre": "neutral", "energy_released_eV": {"HSE06": 1.97, "DD-r²SCAN": 2.18, "HISS": 2.2, "r²SCAN": 1.8}, "barrier_on_the_curves_eV": {"HSE06": "not found, as too few points count", "DD-r²SCAN": "not found, as too few points count", "HISS": "over 2.5", "r²SCAN": "over 2.5"}, "Marcus's_barrier_eV": {"HSE06": 1.53, "DD-r²SCAN": 1.58, "HISS": 1.32, "r²SCAN": 1.33}, "emitted_light_eV": {"HSE06": 1.6, "DD-r²SCAN": 1.76, "HISS": 1.71, "r²SCAN": 1.45}, "its_width_at_0_K_eV": {"HSE06": 0.35, "DD-r²SCAN": 0.36, "HISS": 0.4, "r²SCAN": 0.34}, "absorbed_light_that_frees_the_carrier_eV": {"HSE06": 2.41, "DD-r²SCAN": 2.69, "HISS": 2.77, "r²SCAN": 2.21}, "direct_multiphonon_cross_section_at_300_K_cm²": {"HISS": "under 1e-24", "r²SCAN": 6.6e-24}, "in_HSE06": {"coupling_eV_per_u½Å": 0.048, "coupling_taken_at": "Sc_Si–v_Si(-1)", "Sommerfeld_factor_at_300_K": 1.0}}, "hole_capture": {"reaction": "Sc_Si–v_Si(-1) + h⁺ → Sc_Si–v_Si(0)", "centre": "attractive", "energy_released_eV": {"HSE06": 1.17, "DD-r²SCAN": 1.32, "HISS": 1.48, "r²SCAN": 0.81}, "barrier_rests_on_an_extended_curve_in": "HSE06, DD-r²SCAN, HISS and r²SCAN", "Marcus's_barrier_eV": {"HSE06": 0.36, "DD-r²SCAN": 0.4, "HISS": 0.43, "r²SCAN": 0.12}, "emitted_light_eV": {"HSE06": 0.73, "DD-r²SCAN": 0.81, "HISS": 0.91, "r²SCAN": 0.4}, "its_width_at_0_K_eV": {"HSE06": 0.41, "DD-r²SCAN": 0.43, "HISS": 0.47}, "absorbed_light_that_frees_the_carrier_eV": {"HSE06": 1.54, "DD-r²SCAN": 1.74, "HISS": 1.97, "r²SCAN": 1.16}, "doubts_on_the_cross_section": "An attractive centre often captures much faster through its hydrogen-like states.", "direct_multiphonon_cross_section_at_300_K_cm²": {"HSE06": 9.4e-16, "DD-r²SCAN": 4.7e-16, "HISS": 3.1e-16, "r²SCAN": 2.6e-14}, "its_range_among_the_hybrids_in_decades": 0.5, "in_HSE06": {"coupling_eV_per_u½Å": 0.055, "coupling_taken_at": "Sc_Si–v_Si(0)", "Sommerfeld_factor_at_300_K": 13.0, "coefficient_at_300_K_cm³_per_s": 8.6e-09, "cross_section_cm²": {"150 K": 1.2e-15, "450 K": 1.1e-15}, "its_activation_energy_near_300_K_eV": 0.0}}, "agreement_between_methods": {"the_level_lies": {"in the gap's lower half": "HSE06, DD-r²SCAN, HISS and r²SCAN"}, "the_lower_barrier_on_the_curves_is": {"the hole's": "HISS and r²SCAN"}, "the_electron's_capture_is": {"inverted": "HSE06, DD-r²SCAN, HISS and r²SCAN"}, "the_hole's_capture_is": {"inverted": "HSE06, DD-r²SCAN, HISS and r²SCAN"}, "range_of_λ_among_the_hybrids_as_percent_of_its_mean": 27}, "atoms_in_HSE06": {"orbital_that_takes_the_carrier": "By Löwdin's projections at x = 0.5 and one k-point, which can make like atoms differ, it has 57% on C1 (mostly p) and 6% on Sc1 (mostly d), and 4% on the half of the atoms that is furthest from the defect.", "bonds_and_near_distances_that_change_most_Å_from_0_to_-1": ["C1–C2 1.620 → 1.804", "C1–Sc1 2.498 → 2.326", "Si2–C1 2.055 → 1.955", "C2–Si3 2.179 → 2.098", "Si1–C1 2.033 → 1.962", "C7–Sc1 2.187 → 2.233"], "shortest_distances_between_a_vacancy's_neighbours_Å": ["C–C 1.62 → 1.80 (3.08 in the perfect crystal)", "C–C 3.04 → 3.03 (3.08 in the perfect crystal)", "C–C 3.04 → 3.04 (3.08 in the perfect crystal)", "C–C 3.21 → 3.21 (3.08 in the perfect crystal)", "C–C 3.23 → 3.23 (3.08 in the perfect crystal)", "C–C 3.47 → 3.47 (3.08 in the perfect crystal)"], "columns": "atom | place at x = 0, in Å from the defect's middle | move to x = 1, in Å | moments at x = 0 and 1, in μB | Bader charges likewise", "nearest_atoms": ["C1 | -0.80 0.35 -0.32 | 0.11 -0.10 0.01 | -0.44 0.14 | -1.43 -1.80", "Sc1 | 1.13 -1.16 0.20 | 0.00 0.05 0.02 | -0.05 0.01 | 1.81 1.82", "C2 | -1.60 1.75 -0.35 | 0.00 0.04 0.02 | -0.03 0.01 | -1.87 -2.03", "Si1 | -1.84 -1.23 0.42 | 0.04 0.02 -0.04 | -0.03 0.02 | 2.73 2.74", "Si2 | -0.26 -0.30 -2.20 | -0.03 -0.01 0.05 | -0.03 0.02 | 2.70 2.74", "C3 | 1.57 2.26 -0.34 | 0.00 0.01 0.00 | 0.55 0.54 | -2.23 -2.28", "C4 | 3.04 -0.41 -0.29 | 0.02 0.02 -0.01 | 0.01 0.01 | -2.72 -2.74", "C5 | -0.15 1.27 2.50 | 0.00 0.01 0.00 | 0.55 0.55 | -2.25 -2.29", "C6 | 1.36 -1.37 2.34 | 0.00 0.01 0.02 | 0.00 0.00 | -2.74 -2.75", "C7 | 1.40 -3.28 -0.28 | -0.01 0.01 0.00 | -0.01 0.00 | -2.74 -2.77", "Si3 | -1.62 3.81 0.37 | 0.01 -0.04 0.00 | -0.03 0.01 | 2.68 2.70"]}, "curves_in_HSE06": {"columns": "x | Q in u½Å | the cell's energy in eV above its own minimum, of Sc_Si–v_Si(0) | of Sc_Si–v_Si(-1). Brackets mark a point that the curve leaves out, as one charge's electrons are changing their state there or before it, and a dash one that wasn't obtained.", "points": ["-2.29 | -2.13 | 2.705 | (3.970)", "-1.76 | -1.63 | 1.432 | 2.436", "-1.21 | -1.12 | 0.627 | 1.415", "-0.62 | -0.58 | 0.154 | 0.725", "0.00 | 0.00 | 0.000 | 0.281", "0.25 | 0.23 | 0.023 | 0.161", "0.50 | 0.46 | 0.091 | 0.073", "0.75 | 0.70 | 0.200 | 0.019", "1.00 | 0.93 | 0.348 | 0.000", "1.69 | 1.57 | 0.937 | 0.152", "2.35 | 2.19 | (1.596) | 0.620", "3.00 | 2.79 | – | 1.420", "3.65 | 3.39 | – | 2.622"]}, "host_crystal": {"primitive_cell_Å": ["3.0779 0.0000 0.0000", "-1.5390 2.6655 0.0000", "0.0000 0.0000 10.0772"], "supercell_matrix": [[0, 4, 0], [2, -1, -1], [-5, -2, 0]], "nearest_image_Å": 12.3, "means_over_directions_in_r²SCAN": {"optical_permittivity": 6.64, "static_permittivity": 10.0, "mean_longitudinal_optical_phonon_meV": 121}, "masses_of_one_band_and_valley_in_HSE06": {"electron": {"density_of_states": 0.35, "harmonic_mean": 0.34}, "hole": {"density_of_states": 1.6, "harmonic_mean": 0.68}}}, "notes_on_the_results": {"notes_with_values_in_HSE06_unless_they_name_another_method": ["The search for starts, in HSE06 or r²SCAN, met a state well under its own lowest Sc_Si–v_Si(0), at this charge or another, in which the host had rearranged further or another defect had formed. That state wasn't taken as a start.", "In the search for starts Sc_Si–v_Si(0) had another spin within 0.1 eV, so its spin is undecided.", "Sc_Si–v_Si(0) has opposed moments, and may be a broken-symmetry stand-in for its true spin state.", "The search for starts, in HSE06 or r²SCAN, met a state well under its own lowest Sc_Si–v_Si(-1), at this charge or another, in which the host had rearranged further or another defect had formed. That state wasn't taken as a start.", "In the search for starts Sc_Si–v_Si(-1) had another spin within 0.1 eV, so its spin is undecided."]}, "run_times": ["HSE06 relaxation and search for lower electronic states in our DFT code, 3 runs (159 atoms): 27 to 31 s each on one H100.", "HSE06 in our DFT code: both charges' relaxations, the points of both curves, and the searches for lower electronic states (159 atoms): 232 s on one H100.", "HSE06 relaxation of the perfect supercell, and band edges in the primitive cell, in our DFT code (160 atoms): 12 s on one H200.", "HSE06 electron–phonon couplings with the band edges in our DFT code (159 atoms): 118 s on one H100.", "DD-r²SCAN in our DFT code: both charges' relaxations, the points of both curves, and the searches for lower electronic states (159 atoms): 245 s on one H100.", "DD-r²SCAN relaxation of the perfect supercell, and band edges in the primitive cell, in our DFT code (160 atoms): 15 s on one H100.", "HISS in our DFT code: both charges' relaxations, the points of both curves, and the searches for lower electronic states (159 atoms): 267 s on one H100.", "HISS relaxation of the perfect supercell, and band edges in the primitive cell, in our DFT code (160 atoms): 33 s on one H200.", "r²SCAN in our DFT code: both charges' relaxations, the points of both curves, and the searches for lower electronic states (159 atoms): 1,061 s on 32 vCPUs (AMD EPYC 9755).", "r²SCAN relaxation of the perfect supercell, and band edges in the primitive cell, in our DFT code (160 atoms): 17 s on 32 vCPUs (AMD EPYC)."]}